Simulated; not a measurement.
{"formula": "NaLiGaBr3", "space_group": "P2_1/m", "property": "refractive index and optical absorption", "method": {"name": "r²SCAN+rVV10 by independent particles, moved to HSE06's gap, without excitons, local fields, phonons or spin–orbit coupling", "program": "dft", "known_error": "In our tests on 54 crystals with direct gaps over 1.2 eV, it missed the refractive index measured below the gap by 3% on average, while Abbe numbers were about a quarter too high, and absorption near the edge was often only half the measured."}, "notes": ["The onsets share the error of HSE06's gap. In our tests on 31 oxides and halides of Zn, Cd, Ga, In, Ge, Sn or Sb, HSE06's gap was nearly always narrower than the measured one, by 0.55 eV on average.", "Coordinates of k are in the reciprocal axes of the conventional cell.", "The remaining notes are on the crystal's structure and ground state.", "The gap of a halide in r²SCAN+rVV10 is typically 25 to 35% too narrow, by our tests."], "structure": {"cell": {"a": 8.544, "b": 4.254, "c": 9.279, "beta": 101.81}, "sites": [["Na", "2e", 0.1562, 0.25, 0.1489], ["Li", "2e", 0.5884, 0.25, 0.6052], ["Ga", "2e", 0.6914, 0.25, 0.2018], ["Br", "2e", 0.0746, 0.25, 0.8288], ["Br", "2e", 0.2987, 0.25, 0.4718], ["Br", "2e", 0.6129, 0.25, 0.8774]], "relaxed_in": "r²SCAN+rVV10", "starting_structure": "a calculated one from the Alexandria database"}, "values": {"refractive_index_at_long_wavelengths": 1.9, "electronic_permittivity": 3.63, "refractive_index_at_589_nm": 1.97, "refractive_index_at_589_nm_by_polarisation": {"at 27° from c": 1.94, "at 15° from a": 1.98, "along b": 1.98}, "birefringence_at_long_wavelengths": 0.034, "birefringence_at_589_nm": 0.04, "abbe_number": 19, "onset_of_direct_absorption_at_1_per_μm_eV": 4.1, "onset_above_band_gap_eV": 0.12, "onset_of_direct_absorption_at_10_per_μm_eV": 4.69, "direct_absorption_at_589_nm_per_μm": 0, "efficiency_of_an_ideal_solar_cell_0.5_μm_thick_by_direct_absorption_percent": 0.0}, "ground_state": {"method": "r²SCAN+rVV10", "program": "dft", "energy_above_hull_meV_per_atom": 107, "magnetic_order": "none"}, "notes_on_the_results": {"notes": ["Every transition is moved up by 0.46 eV, which makes the least direct gap 4.03 eV, as in HSE06. The band gap in HSE06 is 3.98 eV, and without phonons nothing is absorbed between the two.", "The transition across r²SCAN+rVV10's least direct gap, at the zone-boundary point k = (0.5, 0, −0.5), is forbidden or nearly so: its Kane energy 2|p|²/m is under 0.01 eV. The first transition at that point whose mean Kane energy is 1 eV or more lies 0.03 eV higher.", "Some polarisation reaches 1 per μm at 4.06 eV, and at 4.60 eV all of them do, a spread of 0.53 eV. The first polarisation lies at 27° from a and the last along b, 90° apart.", "Up to 11 eV, the mean ε₂, smoothed by 0.1 eV, has peaks of 7.0 at 6.0 eV and 4.2 at 9.4 eV."]}, "run_times": {"this_property": ["HSE06 single point with band energies (12 atoms, 18 k-points, bands at 6 k-points): 11 s on 16 vCPUs (Intel Xeon).", "r²SCAN+rVV10 single point with independent-particle optics (12 atoms, 48 k-points, 106 bands, k·p interpolation between the k-points): 52 s on 4 vCPUs (Intel Xeon).", "r²SCAN+rVV10 single point with independent-particle optics (12 atoms, 48 k-points, 1 k-point for the optics, 30 empty bands): 25 s on 4 vCPUs (Intel Xeon).", "Together these used 8.1 vCPU-minutes."]}}